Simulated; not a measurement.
{"reaction": "Zn(iPr)Cl → ZnCl + iPr", "what": "Loss of iPr from chloro(isopropyl)zinc as a radical, in the gas", "ligands": {"iPr": "isopropyl"}, "about": "Each species is calculated as one uncharged molecule in vacuum, in its lowest form found, whatever its form in a real solid, liquid or vapour. Molecules are chosen to fill series, and some have never been made.", "series": ["Loss of iPr from M(iPr)Cl as a radical, in the gas", "Loss of X from ZnClX as a radical, in the gas", "Loss of iPr from Zn(iPr)Z as a radical, in the gas"], "method": {"program": "The DFT code, in Gaussian basis sets, with all electrons and scalar relativity (X2C).", "structures": "Shapes, conformers and spins were searched with the learned potential OrbMol-v2. The lowest few of each spin were then relaxed in PBE0-D3(BJ), which also gave the harmonic vibrations. That used x2c-TZVPPall on C and H, and the energies' basis on other atoms.", "energies": "Single points on those structures, each with a search for lower electronic states, in x2c-TZVPPall (quadruple zeta from K on) with added diffuse functions, and with no counterpoise correction. Open shells are unrestricted, and so is a singlet where that lowers it. Each species has the spin that is lowest in ωB97M-V, which is the main method. ωB97M(2) is a double hybrid.", "CCSD(T)": "On restricted Hartree–Fock orbitals, in x2c-TZVPPall, plus MP2's change on going to x2c-QZVPPall with added diffuse functions. Hf to Hg instead have cc-pwCVTZ-PP and cc-pwCVQZ-PP, with core potentials. The valence is correlated, with any shells just under it, and the rest is frozen. It isn't extrapolated to a complete basis.", "thermal_terms": "An ideal gas at 1 bar, of rigid rotors with PBE0-D3(BJ)'s unscaled harmonic vibrations. The entropy of modes under about 100 cm⁻¹ is damped by Grimme's formula. Only one conformer counts, so entropies and free energies of floppy molecules are rough. All the methods share these terms, and the spin–orbit shift.", "charges_and_bond_orders": "Intrinsic charges and spin populations come from the DFT code's own form of intrinsic atomic orbitals, and bond orders are Wiberg–Mayer indices in similar orbitals.", "spin_orbit_coupling": "Only degenerate radicals' first-order lowering is counted, from their PBE0 orbitals, or for a free atom from the DFT code's built-in PBE atom."}, "check_against_measurements": "Bonds like this one missed the check: ωB97M-V puts the first bonds of ZnEt2, CdMe2 and HgMe2 15 to 26% over their measured values, and CCSD(T) is high too. On 36 measured main-group bond enthalpies (nearly all to H, halogens or alkyls, and none of them to Ga or In), ωB97M-V is off by a mean of 10 kJ/mol (3.1%), and passes the marks that were set beforehand.", "check_of_the_search": "Of 139 random reactions that were searched again, with 2.5 times the effort and other random starts, 0 of 263 species and 2 of 32 saddles came out over 4 kJ/mol lower. The largest fall in a barrier was 41 kJ/mol (13%). The reaction enthalpies moved by a mean of 0.1 kJ/mol (0.04%). That leaves out 1 whose repeat hadn't ended.", "products_less_reactants": {"enthalpy_at_298_K_kJ_per_mol": {"ωB97M-V": 268.2, "PBE0-D3(BJ)": 253.3, "r²SCAN-D4": 245.7, "ωB97M(2)": 276.5, "CCSD(T)": 289.7}, "agreement": "The 5 values agree on its sign. They span 44 kJ/mol, or 16% of ωB97M-V's.", "its_parts_kJ_per_mol": {"ωB97M-V electronic energy": 278.8, "spin–orbit shift": 0.0, "PBE0-D3(BJ) zero-point energy": -14.1, "heating to 298 K": 3.5}, "PBE0-D3(BJ)_entropy_at_298_K_J_per_mol_K": 173, "ωB97M-V_Gibbs_energy_at_1_bar_kJ_per_mol": {"298 K": 217, "500 K": 181, "700 K": 146}, "D3(BJ)_dispersion's_part_of_PBE0's_value_kJ_per_mol": 7.8}, "the_broken_bond_in_PBE0-D3(BJ)": {"ligand": "iPr", "distances_Å": {"Zn–C": 1.938}, "bond_order": 0.64, "relaxed_force_constant_N_per_m": 215, "ligand's_intrinsic_charge_e": -0.47, "ligand's_Bader_charge_e": -0.29, "electronic_energy_to_part_the_unrelaxed_fragments_kJ_per_mol": 301, "their_relaxation_afterwards_kJ_per_mol": {"the rest": -1, "the ligand": -36}}, "ceilings_on_the_rate": {"method": "A rough ceiling, as no path was searched: the equilibrium constant, times the rate at which the two products would rejoin if every collision of hard spheres 5 Å across did so, and at most kT/h. A barrier to rejoining, a change of spin or the need to line up makes the real rate lower, perhaps by powers of ten. It's the forward rate alone, in the high-pressure limit, so a small molecule at a reactor's pressure can be far slower, and a surface far faster. The rates aren't checked against measurements, and an error of 10 kJ/mol changes one 8-fold at 300 °C. The methods share their entropies, whose error can be tenfold too, and isn't in the spread.", "200 °C": {"log10_of_the_rate_per_s": {"ωB97M-V": -10.7, "PBE0-D3(BJ)": -9.0, "r²SCAN-D4": -8.2, "ωB97M(2)": -11.6, "CCSD(T)": -13.0}, "spread_across_methods_in_powers_of_ten": 4.8, "in_ωB97M-V": {"set_by": "the products' parting", "ΔH_kJ_per_mol": 268, "log10_of_the_prefactor_of_exp(−ΔH/RT)_per_s": 18.9}}, "300 °C": {"log10_of_the_rate_per_s": {"ωB97M-V": -5.5, "PBE0-D3(BJ)": -4.2, "r²SCAN-D4": -3.5, "ωB97M(2)": -6.3, "CCSD(T)": -7.5}, "spread_across_methods_in_powers_of_ten": 4.0, "in_ωB97M-V": {"set_by": "the products' parting", "ΔH_kJ_per_mol": 267, "log10_of_the_prefactor_of_exp(−ΔH/RT)_per_s": 18.8}}, "400 °C": {"log10_of_the_rate_per_s": {"ωB97M-V": -1.9, "PBE0-D3(BJ)": -0.8, "r²SCAN-D4": -0.2, "ωB97M(2)": -2.6, "CCSD(T)": -3.6}, "spread_across_methods_in_powers_of_ten": 3.4, "in_ωB97M-V": {"set_by": "the products' parting", "ΔH_kJ_per_mol": 267, "log10_of_the_prefactor_of_exp(−ΔH/RT)_per_s": 18.8}}}, "species": [{"species": "Zn(iPr)Cl", "name": "chloro(isopropyl)zinc", "formula": "C3H7ClZn", "spin": "singlet", "starts_relaxed": {"by the learned potential": 24, "by DFT, until clearly higher": 1}, "in_PBE0-D3(BJ)": {"bonds_to_the_centre": [{"ligand": "iPr", "count": 1, "distances_Å": {"Zn–C": 1.938}, "bond_order": 0.64, "relaxed_force_constant_N_per_m": 215, "ligand's_intrinsic_charge_e": -0.47}, {"ligand": "Cl", "count": 1, "distances_Å": {"Zn–Cl": 2.097}, "bond_order": 0.41, "relaxed_force_constant_N_per_m": 236, "ligand's_intrinsic_charge_e": -0.73}], "angles_degrees": {"C–Zn–Cl": [180]}, "centre's_charge_e": {"intrinsic": 1.19, "Bader": 0.9}, "dipole_moment_D": 2.81, "highest_filled_level_eV": -7.59, "orbital_gap_eV": 6.9, "zero_point_energy_kJ_per_mol": 247.4, "entropy_at_298_K_J_per_mol_K": 359, "strongest_harmonic_infrared_bands_[cm⁻¹,km/mol]": [[404, 45], [552, 23], [3017, 92], [3084, 49], [3113, 50]], "atoms_Å": "Zn 0.000 0.000 0.000; C 1.696 2.303 0.308; C 1.480 1.098 -0.601; C 1.323 1.523 -2.057; H 1.872 2.020 1.348; H 0.839 2.982 0.292; H 2.566 2.881 -0.025; H 2.359 0.447 -0.525; H 0.446 2.159 -2.202; H 2.195 2.105 -2.380; H 1.229 0.673 -2.736; Cl -1.600 -1.185 0.656"}}, {"species": "ZnCl", "name": "zinc monochloride", "formula": "ClZn", "spin": "doublet", "⟨S²⟩_in_ωB97M-V": 0.753, "starts_relaxed": {"by the learned potential": 8, "by DFT, until clearly higher": 1}, "in_PBE0-D3(BJ)": {"bonds_to_the_centre": [{"ligand": "Cl", "count": 1, "distances_Å": {"Zn–Cl": 2.141}, "bond_order": 0.5, "relaxed_force_constant_N_per_m": 191, "ligand's_intrinsic_charge_e": -0.76}], "centre's_charge_e": {"intrinsic": 0.76, "Bader": 0.58}, "centre's_intrinsic_spin_population": 0.76, "dipole_moment_D": 2.68, "highest_filled_level_eV": -6.67, "orbital_gap_eV": 3.07, "zero_point_energy_kJ_per_mol": 2.2, "entropy_at_298_K_J_per_mol_K": 244, "strongest_harmonic_infrared_bands_[cm⁻¹,km/mol]": [[376, 42]], "atoms_Å": "Zn 0.000 0.000 0.000; Cl 0.016 0.738 2.009"}}, {"species": "iPr", "name": "isopropyl radical", "formula": "C3H7", "smiles": "C[CH]C", "spin": "doublet", "⟨S²⟩_in_ωB97M-V": 0.754}], "run_times": ["search over shapes, conformers and spins, with the learned potential OrbMol-v2, 3 runs (2 to 12 atoms): 12 to 27 s each on 4 vCPUs (AMD EPYC, Intel Xeon).", "PBE0-D3(BJ) relaxations and vibrations, in the DFT code, 3 runs (2 to 12 atoms): 14 to 161 s each on 4 vCPUs (AMD EPYC).", "single points in four functionals, with PBE0's charges and bond orders, in the DFT code, 3 runs (2 to 12 atoms): 10 to 128 s each on 4 vCPUs (AMD EPYC).", "CCSD(T) in a triple-zeta basis, and MP2 in a quadruple-zeta one, in the DFT code (12 atoms): 99 s on 16 vCPUs (AMD EPYC).", "CCSD(T) in a triple-zeta basis, and MP2 in a quadruple-zeta one, in the DFT code (2 atoms): 9 s on 4 vCPUs (AMD EPYC).", "CCSD(T) in a triple-zeta basis, and MP2 in a quadruple-zeta one, in the DFT code (10 atoms): 24 s on 8 vCPUs (AMD EPYC).", "PBE0-D3(BJ) single points of the two unrelaxed fragments, in the DFT code (2 atoms): 8 s on 4 vCPUs (AMD EPYC)."]}